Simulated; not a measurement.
{"material": "amorphous Ti₀.₆Nb₀.₄O₂.₂ on 4H-SiC", "family": "amorphous insulators on GaN and silicon carbide", "design": {"channel": "4H-SiC", "host": "Ti", "guest": "Nb", "share": 0.4, "nitrogen": 0}, "what": "one periodic stack of amorphous Ti₀.₆Nb₀.₄O₂.₂ and 4H-SiC(0001), with two interfaces", "formula": "Nb12Ti18C120H24O78Si120", "method": "Quenched from the melt with the learned potential PET-MAD, and partly relaxed in r²SCAN with the channel's inner planes held. The barriers use this stack's line-up, HSE06 edges for the channel, and dielectric-dependent PBE0 edges for the vibrating glass. The channel is two mirrored halves, whose backs are capped with hydrogen and face each other across a gap.", "check_against_measurements": {"summary": "Barriers for holes were compared with 18 photoemission values from three groups, mostly of simple oxides on GaN. A change of insulator within one group's values was 0.63 eV off, against 1.03 eV for predicting no change, but among the metal oxides alone it was hardly better than predicting no change. Barriers for electrons failed the same check (1.6 eV off, no better than no change), and oxynitrides, the interface's own dipole and the other properties are unchecked.", "properties": {"barrier for holes": {"bar": "missed, with an error in a change of 0.63 eV, where 0.5 was allowed and predicting no change gives 1.03", "least_change_taken_as_resolved": "0.65 eV"}}, "failed": {"barrier for electrons": "an error in a change of 1.63 eV, against a bar of 0.50 and 1.60 for predicting no change"}}, "known_limit": "Against 12 measured cases on GaN and SiC, ten of this method's conduction edges were within about 0.8 eV, as often high as low. MgO's was about 3 eV too low, and that of an oxide of Al and Ti 1.5 eV too high. So a change in the barrier for electrons between insulators was no better than predicting none.", "caveats": ["By our own rule, a cell is partly crystallised if its cations' strongest Bragg peak is over half a perfect crystal's. Glassy ones have 0.15 to 0.4 of it, and some lie between.", "The hybrid's gaps of these glasses can miss those of real films by about 2 eV either way. Silica's is 9.9 eV against a measured 8.9 (Afanas'ev and Stesmans, 2000), and MgO's barriers on GaN are 2.3 eV for holes and 0.1 for electrons, against a measured 1.2 and 2.8 (Supardan and colleagues, 2019)."], "quench_ps": 13.8, "partly_crystallised": false, "strongest_bragg_peak_of_the_cations": 0.474, "barriers_ev": {"electrons": -0.172, "holes": 2.039}, "r2scan_gap_at_one_k_point_ev": 0.855, "largest_force_left_ev_angstrom": 0.132, "structure_from_learned_potential": {"lattice_angstrom": [[9.228, 5.328, 0.0], [-9.228, 5.328, 0.0], [0.0, 0.0, 47.319]], "sites_fractional": [["Si", 0.0031, 0.5062, 0.5804], ["Si", 0.1673, 0.838, 0.5788], ["Si", 0.0044, 0.0042, 0.58], ["Si", 0.1696, 0.3411, 0.5802], ["Si", 0.3359, 0.6741, 0.58], ["Si", 0.333, 0.1722, 0.5792], ["Si", 0.5006, 0.5027, 0.579], ["Si", 0.6689, 0.8363, 0.5785], ["Si", 0.4979, 0.0018, 0.578], ["Si", 0.6683, 0.3347, 0.5786], ["Si", 0.8387, 0.6705, 0.5799], ["Si", 0.8288, 0.1624, 0.581], ["C", 0.1681, 0.671, 0.5658], ["C", 0.332, 0.0046, 0.5655], ["C", 0.1676, 0.173, 0.5661], ["C", 0.3351, 0.506, 0.5659], ["C", 0.5017, 0.8362, 0.5654], ["C", 0.5016, 0.3356, 0.5659], ["C", 0.6697, 0.6683, 0.5667], ["C", 0.8368, 0.0025, 0.5661], ["C", 0.6671, 0.168, 0.5659], ["C", 0.8354, 0.5024, 0.5663], ["C", 0.0013, 0.8369, 0.5657], ["C", 0.9982, 0.3347, 0.568], ["Si", 0.1668, 0.6673, 0.5261], ["Si", 0.3327, 0.0007, 0.5259], ["Si", 0.1666, 0.1679, 0.5263], ["Si", 0.3334, 0.5011, 0.5262], ["Si", 0.5, 0.8333, 0.5259], ["Si", 0.5, 0.3334, 0.526], ["Si", 0.6674, 0.6669, 0.5264], ["Si", 0.8343, 0.0007, 0.5263], ["Si", 0.6671, 0.1668, 0.5261], ["Si", 0.834, 0.5005, 0.5262], ["Si", 1.0, 0.8339, 0.5261], ["Si", 0.9994, 0.3333, 0.527], ["C", 0.1667, 0.5, 0.5127], ["C", 0.3333, 0.8333, 0.5127], ["C", 0.1667, 1.0, 0.5127], ["C", 0.3333, 0.3333, 0.5127], ["C", 0.5, 0.6667, 0.5127], ["C", 0.5, 0.1667, 0.5127], ["C", 0.6667, 0.5, 0.5127], ["C", 0.8333, 0.8333, 0.5127], ["C", 0.6667, 1.0, 0.5127], ["C", 0.8333, 0.3333, 0.5127], ["C", 0.0, 0.6667, 0.5127], ["C", 0.0, 0.1667, 0.5127], ["Si", 0.1667, 0.5, 0.4727], ["Si", 0.3333, 0.8333, 0.4727], ["Si", 0.1667, 1.0, 0.4727], ["Si", 0.3333, 0.3333, 0.4727], ["Si", 0.5, 0.6667, 0.4727], ["Si", 0.5, 0.1667, 0.4727], ["Si", 0.6667, 0.5, 0.4727], ["Si", 0.8333, 0.8333, 0.4727], ["Si", 0.6667, 1.0, 0.4727], ["Si", 0.8333, 0.3333, 0.4727], ["Si", 0.0, 0.6667, 0.4727], ["Si", 0.0, 0.1667, 0.4727], ["C", 0.1667, 0.6667, 0.4594], ["C", 0.3333, 0.0, 0.4594], ["C", 0.1667, 0.1667, 0.4594], ["C", 0.3333, 0.5, 0.4594], ["C", 0.5, 0.8333, 0.4594], ["C", 0.5, 0.3333, 0.4594], ["C", 0.6667, 0.6667, 0.4594], ["C", 0.8333, 0.0, 0.4594], ["C", 0.6667, 0.1667, 0.4594], ["C", 0.8333, 0.5, 0.4594], ["C", 0.0, 0.8333, 0.4594], ["C", 0.0, 0.3333, 0.4594], ["Si", 0.1667, 0.6667, 0.4195], ["Si", 0.3333, 0.0, 0.4195], ["Si", 0.1667, 0.1667, 0.4195], ["Si", 0.3333, 0.5, 0.4195], ["Si", 0.5, 0.8333, 0.4195], ["Si", 0.5, 0.3333, 0.4195], ["Si", 0.6667, 0.6667, 0.4195], ["Si", 0.8333, 0.0, 0.4195], ["Si", 0.6667, 0.1667, 0.4195], ["Si", 0.8333, 0.5, 0.4195], ["Si", 0.0, 0.8333, 0.4195], ["Si", 0.0, 0.3333, 0.4195], ["C", 1.0, 0.5, 0.4063], ["C", 0.1667, 0.8333, 0.4063], ["C", 0.0, 0.0, 0.4063], ["C", 0.1667, 0.3333, 0.4063], ["C", 0.3333, 0.6667, 0.4063], ["C", 0.3333, 0.1667, 0.4063], ["C", 0.5, 0.5, 0.4063], ["C", 0.6667, 0.8333, 0.4063], ["C", 0.5, 1.0, 0.4063], ["C", 0.6667, 0.3333, 0.4063], ["C", 0.8333, 0.6667, 0.4063], ["C", 0.8333, 0.1667, 0.4063], ["Si", 1.0, 0.5, 0.3663], ["Si", 0.1667, 0.8333, 0.3663], ["Si", 0.0, 0.0, 0.3663], ["Si", 0.1667, 0.3333, 0.3663], ["Si", 0.3333, 0.6667, 0.3663], ["Si", 0.3333, 0.1667, 0.3663], ["Si", 0.5, 0.5, 0.3663], ["Si", 0.6667, 0.8333, 0.3663], ["Si", 0.5, 1.0, 0.3663], ["Si", 0.6667, 0.3333, 0.3663], ["Si", 0.8333, 0.6667, 0.3663], ["Si", 0.8333, 0.1667, 0.3663], ["C", 0.1667, 0.6667, 0.353], ["C", 0.3333, 0.0, 0.353], ["C", 0.1667, 0.1667, 0.353], ["C", 0.3333, 0.5, 0.353], ["C", 0.5, 0.8333, 0.353], ["C", 0.5, 0.3333, 0.353], ["C", 0.6667, 0.6667, 0.353], ["C", 0.8333, 0.0, 0.353], ["C", 0.6667, 0.1667, 0.353], ["C", 0.8333, 0.5, 0.353], ["C", 0.0, 0.8333, 0.353], ["C", 0.0, 0.3333, 0.353], ["H", 0.1667, 0.6667, 0.3304], ["H", 0.3333, 0.0, 0.3304], ["H", 0.1667, 0.1667, 0.3304], ["H", 0.3333, 0.5, 0.3304], ["H", 0.5, 0.8333, 0.3304], ["H", 0.5, 0.3333, 0.3304], ["H", 0.6667, 0.6667, 0.3304], ["H", 0.8333, 0.0, 0.3304], ["H", 0.6667, 0.1667, 0.3304], ["H", 0.8333, 0.5, 0.3304], ["H", 0.0, 0.8333, 0.3304], ["H", 0.0, 0.3333, 0.3304], ["Si", 0.9964, 0.5022, 0.0002], ["Si", 0.1685, 0.8419, 0.0014], ["Si", 0.0023, 0.008, 0.0008], ["Si", 0.1644, 0.3364, 0.0018], ["Si", 0.3331, 0.6706, 0.9991], ["Si", 0.3354, 0.1698, 0.9996], ["Si", 0.499, 0.4971, 0.9995], ["Si", 0.6696, 0.8374, 0.0], ["Si", 0.505, 0.0034, 0.0008], ["Si", 0.6716, 0.337, 0.0009], ["Si", 0.8355, 0.6753, 0.0002], ["Si", 0.8331, 0.1695, 0.0013], ["C", 0.1657, 0.6698, 0.0124], ["C", 0.3383, 0.0052, 0.0135], ["C", 0.1698, 0.171, 0.0137], ["C", 0.3344, 0.5036, 0.0125], ["C", 0.5012, 0.8344, 0.0131], ["C", 0.5019, 0.3341, 0.0132], ["C", 0.6644, 0.6676, 0.0126], ["C", 0.8341, 0.0031, 0.0141], ["C", 0.6682, 0.1697, 0.0143], ["C", 0.8341, 0.5069, 0.0136], ["C", 0.001, 0.8399, 0.014], ["C", 0.9983, 0.3371, 0.0142], ["Si", 0.1664, 0.667, 0.0529], ["Si", 0.3346, 0.0013, 0.0533], ["Si", 0.1673, 0.1671, 0.0534], ["Si", 0.3339, 0.501, 0.0529], ["Si", 0.5002, 0.8332, 0.0531], ["Si", 0.5002, 0.3332, 0.0531], ["Si", 0.666, 0.6666, 0.0529], ["Si", 0.8334, 0.0003, 0.0536], ["Si", 0.6667, 0.167, 0.0537], ["Si", 0.8335, 0.5014, 0.0533], ["Si", 1.0, 0.8344, 0.0535], ["Si", 0.9994, 0.3339, 0.0536], ["C", 0.1667, 0.5, 0.0664], ["C", 0.3333, 0.8333, 0.0664], ["C", 0.1667, 1.0, 0.0664], ["C", 0.3333, 0.3333, 0.0664], ["C", 0.5, 0.6667, 0.0664], ["C", 0.5, 0.1667, 0.0664], ["C", 0.6667, 0.5, 0.0664], ["C", 0.8333, 0.8333, 0.0664], ["C", 0.6667, 1.0, 0.0664], ["C", 0.8333, 0.3333, 0.0664], ["C", 0.0, 0.6667, 0.0664], ["C", 0.0, 0.1667, 0.0664], ["Si", 0.1667, 0.5, 0.1064], ["Si", 0.3333, 0.8333, 0.1064], ["Si", 0.1667, 1.0, 0.1064], ["Si", 0.3333, 0.3333, 0.1064], ["Si", 0.5, 0.6667, 0.1064], ["Si", 0.5, 0.1667, 0.1064], ["Si", 0.6667, 0.5, 0.1064], ["Si", 0.8333, 0.8333, 0.1064], ["Si", 0.6667, 1.0, 0.1064], ["Si", 0.8333, 0.3333, 0.1064], ["Si", 0.0, 0.6667, 0.1064], ["Si", 0.0, 0.1667, 0.1064], ["C", 0.1667, 0.6667, 0.1197], ["C", 0.3333, 0.0, 0.1197], ["C", 0.1667, 0.1667, 0.1197], ["C", 0.3333, 0.5, 0.1197], ["C", 0.5, 0.8333, 0.1197], ["C", 0.5, 0.3333, 0.1197], ["C", 0.6667, 0.6667, 0.1197], ["C", 0.8333, 0.0, 0.1197], ["C", 0.6667, 0.1667, 0.1197], ["C", 0.8333, 0.5, 0.1197], ["C", 0.0, 0.8333, 0.1197], ["C", 0.0, 0.3333, 0.1197], ["Si", 0.1667, 0.6667, 0.1596], ["Si", 0.3333, 0.0, 0.1596], ["Si", 0.1667, 0.1667, 0.1596], ["Si", 0.3333, 0.5, 0.1596], ["Si", 0.5, 0.8333, 0.1596], ["Si", 0.5, 0.3333, 0.1596], ["Si", 0.6667, 0.6667, 0.1596], ["Si", 0.8333, 0.0, 0.1596], ["Si", 0.6667, 0.1667, 0.1596], ["Si", 0.8333, 0.5, 0.1596], ["Si", 0.0, 0.8333, 0.1596], ["Si", 0.0, 0.3333, 0.1596], ["C", 1.0, 0.5, 0.1728], ["C", 0.1667, 0.8333, 0.1728], ["C", 0.0, 0.0, 0.1728], ["C", 0.1667, 0.3333, 0.1728], ["C", 0.3333, 0.6667, 0.1728], ["C", 0.3333, 0.1667, 0.1728], ["C", 0.5, 0.5, 0.1728], ["C", 0.6667, 0.8333, 0.1728], ["C", 0.5, 1.0, 0.1728], ["C", 0.6667, 0.3333, 0.1728], ["C", 0.8333, 0.6667, 0.1728], ["C", 0.8333, 0.1667, 0.1728], ["Si", 1.0, 0.5, 0.2128], ["Si", 0.1667, 0.8333, 0.2128], ["Si", 0.0, 0.0, 0.2128], ["Si", 0.1667, 0.3333, 0.2128], ["Si", 0.3333, 0.6667, 0.2128], ["Si", 0.3333, 0.1667, 0.2128], ["Si", 0.5, 0.5, 0.2128], ["Si", 0.6667, 0.8333, 0.2128], ["Si", 0.5, 1.0, 0.2128], ["Si", 0.6667, 0.3333, 0.2128], ["Si", 0.8333, 0.6667, 0.2128], ["Si", 0.8333, 0.1667, 0.2128], ["C", 0.1667, 0.6667, 0.2262], ["C", 0.3333, 0.0, 0.2262], ["C", 0.1667, 0.1667, 0.2262], ["C", 0.3333, 0.5, 0.2262], ["C", 0.5, 0.8333, 0.2262], ["C", 0.5, 0.3333, 0.2262], ["C", 0.6667, 0.6667, 0.2262], ["C", 0.8333, 0.0, 0.2262], ["C", 0.6667, 0.1667, 0.2262], ["C", 0.8333, 0.5, 0.2262], ["C", 0.0, 0.8333, 0.2262], ["C", 0.0, 0.3333, 0.2262], ["H", 0.1667, 0.6667, 0.2488], ["H", 0.3333, 0.0, 0.2488], ["H", 0.1667, 0.1667, 0.2488], ["H", 0.3333, 0.5, 0.2488], ["H", 0.5, 0.8333, 0.2488], ["H", 0.5, 0.3333, 0.2488], ["H", 0.6667, 0.6667, 0.2488], ["H", 0.8333, 0.0, 0.2488], ["H", 0.6667, 0.1667, 0.2488], ["H", 0.8333, 0.5, 0.2488], ["H", 0.0, 0.8333, 0.2488], ["H", 0.0, 0.3333, 0.2488], ["Nb", 0.5536, 0.2087, 0.8859], ["O", 0.8641, 0.6714, 0.6143], ["O", 0.1868, 0.589, 0.8116], ["O", 0.211, 0.3789, 0.7094], ["O", 0.0378, 0.8967, 0.9219], ["Nb", 0.7204, 0.9737, 0.6438], ["O", 0.3866, 0.1516, 0.9154], ["O", 0.1742, 0.8732, 0.968], ["O", 0.2616, 0.3553, 0.857], ["Ti", 0.1767, 0.0391, 0.6397], ["O", 0.6915, 0.3395, 0.9668], ["O", 0.1663, 0.8451, 0.6139], ["O", 0.0401, 0.3927, 0.6657], ["O", 0.1925, 0.2305, 0.9212], ["Ti", 0.0076, 0.6903, 0.6397], ["O", 0.6792, 0.1746, 0.9185], ["O", 0.9481, 0.6849, 0.7132], ["O", 0.9634, 0.325, 0.9224], ["O", 0.182, 0.6936, 0.6555], ["O", 0.0411, 0.0644, 0.7099], ["O", 0.1152, 0.8274, 0.8727], ["O", 0.174, 0.9038, 0.7204], ["O", 0.6744, 0.3341, 0.6134], ["Ti", 0.364, 0.8775, 0.6406], ["O", 0.1055, 0.5598, 0.7111], ["O", 0.8287, 0.1673, 0.9666], ["O", 0.8456, 0.0223, 0.9244], ["O", 0.0187, 0.5267, 0.6151], ["Ti", 0.3782, 0.7059, 0.8224], ["Nb", 0.0512, 0.2169, 0.6895], ["Ti", 0.6459, 0.7211, 0.696], ["Ti", 0.328, 0.5071, 0.8811], ["O", 0.528, 0.0031, 0.9663], ["Ti", 0.2616, 0.9334, 0.8448], ["O", 0.4127, 0.6581, 0.8572], ["Ti", 0.0098, 0.8778, 0.7023], ["O", 0.4899, 0.4695, 0.965], ["O", 0.1864, 0.3662, 0.6148], ["Nb", 0.4985, 0.5199, 0.7834], ["O", 0.379, 0.8714, 0.8272], ["Nb", 0.8331, 0.3882, 0.9362], ["O", 0.4814, 0.9943, 0.6118], ["Nb", 0.9406, 0.7215, 0.8931], ["O", 0.4359, 0.4795, 0.9081], ["O", 0.0242, 0.0075, 0.6143], ["Nb", 0.0405, 0.634, 0.8022], ["O", 0.5031, 0.3586, 0.6599], ["Nb", 0.6637, 0.0098, 0.938], ["O", 0.5417, 0.9284, 0.6595], ["Ti", 0.851, 0.8456, 0.9415], ["Ti", 0.9052, 0.3978, 0.6963], ["O", 0.8635, 0.5005, 0.8182], ["O", 0.7211, 0.2675, 0.6732], ["O", 0.626, 0.5416, 0.7018], ["O", 0.277, 0.8611, 0.9214], ["Nb", 0.2971, 0.5726, 0.7235], ["Ti", 0.1764, 0.5209, 0.6407], ["O", 0.7307, 0.3143, 0.8648], ["Ti", 0.3655, 0.3024, 0.8336], ["O", 0.3862, 0.5221, 0.7534], ["O", 0.571, 0.4479, 0.8195], ["Nb", 0.0298, 0.2035, 0.9381], ["Ti", 0.3325, 0.7304, 0.9276], ["O", 0.9228, 0.259, 0.7124], ["O", 0.3287, 0.6774, 0.9646], ["O", 0.8029, 0.1328, 0.615], ["O", 0.8668, 0.5451, 0.6633], ["O", 0.3341, 0.1707, 0.9647], ["O", 0.8024, 0.7968, 0.7194], ["O", 0.6271, 0.3842, 0.9191], ["O", 0.7193, 0.8092, 0.6639], ["O", 0.1068, 0.8103, 0.8182], ["O", 0.4335, 0.0343, 0.8703], ["O", 0.0341, 0.8585, 0.6631], ["O", 0.5278, 0.848, 0.9185], ["O", 0.3275, 0.5055, 0.6578], ["O", 0.5139, 0.6836, 0.8015], ["O", 0.8813, 0.0915, 0.6668], ["O", 0.0088, 0.6588, 0.765], ["O", 0.4919, 0.4907, 0.6132], ["O", 0.9731, 0.489, 0.9657], ["Ti", 0.7126, 0.4532, 0.8437], ["O", 0.33, 0.6859, 0.6143], ["O", 0.144, 0.3293, 0.9678], ["Ti", 0.3558, 0.3747, 0.6398], ["O", 0.6637, 0.5497, 0.7636], ["O", 0.7915, 0.4222, 0.7233], ["O", 0.1903, 0.1949, 0.6602], ["O", 0.69, 0.8552, 0.9651], ["Nb", 0.4438, 0.3454, 0.9321], ["Ti", 0.2275, 0.9857, 0.9362], ["O", 0.672, 0.8419, 0.6126], ["O", 0.3319, 0.3498, 0.7985], ["O", 0.8411, 0.7049, 0.9662], ["Ti", 0.7591, 0.572, 0.7283], ["O", 0.7833, 0.7413, 0.9104], ["O", 0.4649, 0.7019, 0.7052], ["O", 0.81, 0.622, 0.8636], ["O", 0.9243, 0.5652, 0.914], ["O", 0.2816, 0.1044, 0.8347], ["O", 0.5047, 0.3294, 0.8651], ["Nb", 0.6828, 0.3826, 0.6516], ["O", 0.3169, 0.0007, 0.6559], ["Ti", 0.1254, 0.7214, 0.7321], ["O", 0.3217, 0.1799, 0.614], ["O", 0.2378, 0.5754, 0.9051], ["O", 0.0011, 0.0239, 0.966], ["O", 0.2788, 0.709, 0.7481]]}, "structure_after_r2scan": {"lattice_angstrom": [[9.228, 5.328, 0.0], [-9.228, 5.328, 0.0], [0.0, 0.0, 47.319]], "sites_fractional": [["Si", 0.0015, 0.5014, 0.5795], ["Si", 0.1652, 0.833, 0.5783], ["Si", 0.001, 0.9982, 0.5792], ["Si", 0.1669, 0.3356, 0.579], ["Si", 0.3338, 0.6685, 0.5791], ["Si", 0.3297, 0.1663, 0.5785], ["Si", 0.4979, 0.4976, 0.579], ["Si", 0.6656, 0.8323, 0.5773], ["Si", 0.4965, 0.9972, 0.5782], ["Si", 0.6666, 0.333, 0.5798], ["Si", 0.8371, 0.666, 0.5797], ["Si", 0.8267, 0.1588, 0.5807], ["C", 0.1665, 0.667, 0.5655], ["C", 0.331, 0.0003, 0.5656], ["C", 0.1648, 0.168, 0.5656], ["C", 0.3335, 0.5014, 0.5656], ["C", 0.499, 0.8325, 0.5648], ["C", 0.4996, 0.3315, 0.5662], ["C", 0.6675, 0.6642, 0.5668], ["C", 0.8345, 0.999, 0.5658], ["C", 0.6649, 0.1659, 0.5665], ["C", 0.8334, 0.4983, 0.5663], ["C", 0.9993, 0.8323, 0.5653], ["C", 0.9961, 0.3304, 0.5676], ["Si", 0.1666, 0.6667, 0.5259], ["Si", 0.3327, 0.0, 0.5259], ["Si", 0.1661, 0.167, 0.526], ["Si", 0.3334, 0.5005, 0.526], ["Si", 0.4993, 0.8328, 0.5256], ["Si", 0.4999, 0.3326, 0.5262], ["Si", 0.667, 0.6658, 0.5263], ["Si", 0.8341, 0.0003, 0.5261], ["Si", 0.6665, 0.1667, 0.5264], ["Si", 0.8334, 0.4996, 0.5263], ["Si", 0.9996, 0.8329, 0.5259], ["Si", 0.9988, 0.3324, 0.5267], ["C", 0.1667, 0.5, 0.5127], ["C", 0.3333, 0.8333, 0.5127], ["C", 0.1667, 1.0, 0.5127], ["C", 0.3333, 0.3333, 0.5127], ["C", 0.5, 0.6667, 0.5127], ["C", 0.5, 0.1667, 0.5127], ["C", 0.6667, 0.5, 0.5127], ["C", 0.8333, 0.8333, 0.5127], ["C", 0.6667, 1.0, 0.5127], ["C", 0.8333, 0.3333, 0.5127], ["C", 0.0, 0.6667, 0.5127], ["C", 0.0, 0.1667, 0.5127], ["Si", 0.1667, 0.5, 0.4727], ["Si", 0.3333, 0.8333, 0.4727], ["Si", 0.1667, 1.0, 0.4727], ["Si", 0.3333, 0.3333, 0.4727], ["Si", 0.5, 0.6667, 0.4727], ["Si", 0.5, 0.1667, 0.4727], ["Si", 0.6667, 0.5, 0.4727], ["Si", 0.8333, 0.8333, 0.4727], ["Si", 0.6667, 1.0, 0.4727], ["Si", 0.8333, 0.3333, 0.4727], ["Si", 0.0, 0.6667, 0.4727], ["Si", 0.0, 0.1667, 0.4727], ["C", 0.1667, 0.6667, 0.4594], ["C", 0.3333, 0.0, 0.4594], ["C", 0.1667, 0.1667, 0.4594], ["C", 0.3333, 0.5, 0.4594], ["C", 0.5, 0.8333, 0.4594], ["C", 0.5, 0.3333, 0.4594], ["C", 0.6667, 0.6667, 0.4594], ["C", 0.8333, 0.0, 0.4594], ["C", 0.6667, 0.1667, 0.4594], ["C", 0.8333, 0.5, 0.4594], ["C", 0.0, 0.8333, 0.4594], ["C", 0.0, 0.3333, 0.4594], ["Si", 0.1667, 0.6667, 0.4195], ["Si", 0.3333, 0.0, 0.4195], ["Si", 0.1667, 0.1667, 0.4195], ["Si", 0.3333, 0.5, 0.4195], ["Si", 0.5, 0.8333, 0.4195], ["Si", 0.5, 0.3333, 0.4195], ["Si", 0.6667, 0.6667, 0.4195], ["Si", 0.8333, 0.0, 0.4195], ["Si", 0.6667, 0.1667, 0.4195], ["Si", 0.8333, 0.5, 0.4195], ["Si", 0.0, 0.8333, 0.4195], ["Si", 0.0, 0.3333, 0.4195], ["C", 1.0, 0.5, 0.4063], ["C", 0.1667, 0.8333, 0.4063], ["C", 0.0, 0.0, 0.4063], ["C", 0.1667, 0.3333, 0.4063], ["C", 0.3333, 0.6667, 0.4063], ["C", 0.3333, 0.1667, 0.4063], ["C", 0.5, 0.5, 0.4063], ["C", 0.6667, 0.8333, 0.4063], ["C", 0.5, 1.0, 0.4063], ["C", 0.6667, 0.3333, 0.4063], ["C", 0.8333, 0.6667, 0.4063], ["C", 0.8333, 0.1667, 0.4063], ["Si", 1.0, 0.5, 0.3663], ["Si", 0.1667, 0.8333, 0.3663], ["Si", 0.0, 0.0, 0.3663], ["Si", 0.1667, 0.3333, 0.3663], ["Si", 0.3333, 0.6667, 0.3663], ["Si", 0.3333, 0.1667, 0.3663], ["Si", 0.5, 0.5, 0.3663], ["Si", 0.6667, 0.8333, 0.3663], ["Si", 0.5, 1.0, 0.3663], ["Si", 0.6667, 0.3333, 0.3663], ["Si", 0.8333, 0.6667, 0.3663], ["Si", 0.8333, 0.1667, 0.3663], ["C", 0.1667, 0.6667, 0.353], ["C", 0.3333, 0.0, 0.353], ["C", 0.1667, 0.1667, 0.353], ["C", 0.3333, 0.5, 0.353], ["C", 0.5, 0.8333, 0.353], ["C", 0.5, 0.3333, 0.353], ["C", 0.6667, 0.6667, 0.353], ["C", 0.8333, 0.0, 0.353], ["C", 0.6667, 0.1667, 0.353], ["C", 0.8333, 0.5, 0.353], ["C", 0.0, 0.8333, 0.353], ["C", 0.0, 0.3333, 0.353], ["H", 0.1667, 0.6667, 0.3304], ["H", 0.3333, 0.0, 0.3304], ["H", 0.1667, 0.1667, 0.3304], ["H", 0.3333, 0.5, 0.3304], ["H", 0.5, 0.8333, 0.3304], ["H", 0.5, 0.3333, 0.3304], ["H", 0.6667, 0.6667, 0.3304], ["H", 0.8333, 0.0, 0.3304], ["H", 0.6667, 0.1667, 0.3304], ["H", 0.8333, 0.5, 0.3304], ["H", 0.0, 0.8333, 0.3304], ["H", 0.0, 0.3333, 0.3304], ["Si", 0.9946, 0.4978, 0.0001], ["Si", 0.169, 0.8376, 0.0011], ["Si", 0.0025, 0.0047, 0.0002], ["Si", 0.1648, 0.3324, 0.0003], ["Si", 0.3327, 0.6657, 0.9991], ["Si", 0.3353, 0.167, 0.0002], ["Si", 0.5007, 0.4959, 0.9999], ["Si", 0.6699, 0.8339, 0.0002], ["Si", 0.5034, 0.9989, 0.0004], ["Si", 0.6664, 0.333, 0.0008], ["Si", 0.8354, 0.6719, 0.0001], ["Si", 0.8325, 0.1673, 0.0005], ["C", 0.1649, 0.6658, 0.0121], ["C", 0.3377, 0.0016, 0.0135], ["C", 0.1689, 0.1681, 0.0133], ["C", 0.3338, 0.4994, 0.0122], ["C", 0.5007, 0.8311, 0.0129], ["C", 0.5005, 0.3318, 0.014], ["C", 0.6659, 0.6658, 0.0128], ["C", 0.8346, 0.0015, 0.0136], ["C", 0.6673, 0.1672, 0.0136], ["C", 0.8319, 0.5026, 0.0131], ["C", 0.0016, 0.837, 0.0135], ["C", 0.9993, 0.334, 0.0134], ["Si", 0.1661, 0.6661, 0.0528], ["Si", 0.3346, 0.0007, 0.0533], ["Si", 0.167, 0.1667, 0.0532], ["Si", 0.3335, 0.4999, 0.0528], ["Si", 0.5, 0.8326, 0.053], ["Si", 0.5, 0.3328, 0.0535], ["Si", 0.6662, 0.6663, 0.053], ["Si", 0.8336, 0.0003, 0.0533], ["Si", 0.6666, 0.1666, 0.0534], ["Si", 0.8329, 0.5006, 0.0532], ["Si", 0.0001, 0.8341, 0.0533], ["Si", 0.9997, 0.3333, 0.0533], ["C", 0.1667, 0.5, 0.0664], ["C", 0.3333, 0.8333, 0.0664], ["C", 0.1667, 1.0, 0.0664], ["C", 0.3333, 0.3333, 0.0664], ["C", 0.5, 0.6667, 0.0664], ["C", 0.5, 0.1667, 0.0664], ["C", 0.6667, 0.5, 0.0664], ["C", 0.8333, 0.8333, 0.0664], ["C", 0.6667, 1.0, 0.0664], ["C", 0.8333, 0.3333, 0.0664], ["C", 0.0, 0.6667, 0.0664], ["C", 0.0, 0.1667, 0.0664], ["Si", 0.1667, 0.5, 0.1064], ["Si", 0.3333, 0.8333, 0.1064], ["Si", 0.1667, 1.0, 0.1064], ["Si", 0.3333, 0.3333, 0.1064], ["Si", 0.5, 0.6667, 0.1064], ["Si", 0.5, 0.1667, 0.1064], ["Si", 0.6667, 0.5, 0.1064], ["Si", 0.8333, 0.8333, 0.1064], ["Si", 0.6667, 1.0, 0.1064], ["Si", 0.8333, 0.3333, 0.1064], ["Si", 0.0, 0.6667, 0.1064], ["Si", 0.0, 0.1667, 0.1064], ["C", 0.1667, 0.6667, 0.1197], ["C", 0.3333, 0.0, 0.1197], ["C", 0.1667, 0.1667, 0.1197], ["C", 0.3333, 0.5, 0.1197], ["C", 0.5, 0.8333, 0.1197], ["C", 0.5, 0.3333, 0.1197], ["C", 0.6667, 0.6667, 0.1197], ["C", 0.8333, 0.0, 0.1197], ["C", 0.6667, 0.1667, 0.1197], ["C", 0.8333, 0.5, 0.1197], ["C", 0.0, 0.8333, 0.1197], ["C", 0.0, 0.3333, 0.1197], ["Si", 0.1667, 0.6667, 0.1596], ["Si", 0.3333, 0.0, 0.1596], ["Si", 0.1667, 0.1667, 0.1596], ["Si", 0.3333, 0.5, 0.1596], ["Si", 0.5, 0.8333, 0.1596], ["Si", 0.5, 0.3333, 0.1596], ["Si", 0.6667, 0.6667, 0.1596], ["Si", 0.8333, 0.0, 0.1596], ["Si", 0.6667, 0.1667, 0.1596], ["Si", 0.8333, 0.5, 0.1596], ["Si", 0.0, 0.8333, 0.1596], ["Si", 0.0, 0.3333, 0.1596], ["C", 1.0, 0.5, 0.1728], ["C", 0.1667, 0.8333, 0.1728], ["C", 0.0, 0.0, 0.1728], ["C", 0.1667, 0.3333, 0.1728], ["C", 0.3333, 0.6667, 0.1728], ["C", 0.3333, 0.1667, 0.1728], ["C", 0.5, 0.5, 0.1728], ["C", 0.6667, 0.8333, 0.1728], ["C", 0.5, 1.0, 0.1728], ["C", 0.6667, 0.3333, 0.1728], ["C", 0.8333, 0.6667, 0.1728], ["C", 0.8333, 0.1667, 0.1728], ["Si", 1.0, 0.5, 0.2128], ["Si", 0.1667, 0.8333, 0.2128], ["Si", 0.0, 0.0, 0.2128], ["Si", 0.1667, 0.3333, 0.2128], ["Si", 0.3333, 0.6667, 0.2128], ["Si", 0.3333, 0.1667, 0.2128], ["Si", 0.5, 0.5, 0.2128], ["Si", 0.6667, 0.8333, 0.2128], ["Si", 0.5, 1.0, 0.2128], ["Si", 0.6667, 0.3333, 0.2128], ["Si", 0.8333, 0.6667, 0.2128], ["Si", 0.8333, 0.1667, 0.2128], ["C", 0.1667, 0.6667, 0.2262], ["C", 0.3333, 0.0, 0.2262], ["C", 0.1667, 0.1667, 0.2262], ["C", 0.3333, 0.5, 0.2262], ["C", 0.5, 0.8333, 0.2262], ["C", 0.5, 0.3333, 0.2262], ["C", 0.6667, 0.6667, 0.2262], ["C", 0.8333, 0.0, 0.2262], ["C", 0.6667, 0.1667, 0.2262], ["C", 0.8333, 0.5, 0.2262], ["C", 0.0, 0.8333, 0.2262], ["C", 0.0, 0.3333, 0.2262], ["H", 0.1667, 0.6667, 0.2488], ["H", 0.3333, 0.0, 0.2488], ["H", 0.1667, 0.1667, 0.2488], ["H", 0.3333, 0.5, 0.2488], ["H", 0.5, 0.8333, 0.2488], ["H", 0.5, 0.3333, 0.2488], ["H", 0.6667, 0.6667, 0.2488], ["H", 0.8333, 0.0, 0.2488], ["H", 0.6667, 0.1667, 0.2488], ["H", 0.8333, 0.5, 0.2488], ["H", 0.0, 0.8333, 0.2488], ["H", 0.0, 0.3333, 0.2488], ["Nb", 0.5559, 0.1745, 0.8855], ["O", 0.8624, 0.6632, 0.6141], ["O", 0.1803, 0.523, 0.8188], ["O", 0.1993, 0.3448, 0.7078], ["O", 0.0474, 0.8872, 0.9214], ["Nb", 0.7053, 0.9644, 0.6418], ["O", 0.4014, 0.1373, 0.9177], ["O", 0.1792, 0.8607, 0.9673], ["O", 0.2561, 0.2919, 0.8559], ["Ti", 0.165, 0.017, 0.6385], ["O", 0.6642, 0.3292, 0.9656], ["O", 0.164, 0.8365, 0.6135], ["O", 0.0337, 0.3671, 0.6638], ["O", 0.1502, 0.2286, 0.9099], ["Ti", 0.0013, 0.6689, 0.6386], ["O", 0.6761, 0.1481, 0.9181], ["O", 0.9469, 0.6799, 0.7279], ["O", 0.953, 0.3115, 0.9201], ["O", 0.1832, 0.6792, 0.6549], ["O", 0.0375, 0.0298, 0.7087], ["O", 0.1107, 0.8058, 0.8716], ["O", 0.1814, 0.8607, 0.7134], ["O", 0.6736, 0.3415, 0.6149], ["Ti", 0.3566, 0.8627, 0.6405], ["O", 0.1025, 0.5363, 0.7094], ["O", 0.8256, 0.1659, 0.9655], ["O", 0.842, 0.007, 0.9242], ["O", 0.0189, 0.5186, 0.6143], ["Ti", 0.3712, 0.637, 0.8295], ["Nb", 0.0387, 0.1806, 0.6879], ["Ti", 0.6431, 0.6819, 0.6876], ["Ti", 0.3053, 0.4174, 0.8863], ["O", 0.5216, 0.9918, 0.9658], ["Ti", 0.2639, 0.8876, 0.8445], ["O", 0.4033, 0.5741, 0.8627], ["Ti", 0.0093, 0.8477, 0.7025], ["O", 0.505, 0.4724, 0.9657], ["O", 0.1814, 0.3553, 0.6137], ["Nb", 0.4811, 0.4698, 0.7819], ["O", 0.3763, 0.8063, 0.8336], ["Nb", 0.8328, 0.3744, 0.9355], ["O", 0.4831, 0.9831, 0.6122], ["Nb", 0.9375, 0.6996, 0.8919], ["O", 0.4356, 0.4147, 0.9113], ["O", 0.0167, 0.9934, 0.6135], ["Nb", 0.0454, 0.5769, 0.8055], ["O", 0.4731, 0.3145, 0.6578], ["Nb", 0.6556, 0.9851, 0.9387], ["O", 0.5281, 0.9054, 0.6601], ["Ti", 0.8618, 0.8398, 0.9409], ["Ti", 0.9059, 0.3714, 0.692], ["O", 0.854, 0.452, 0.8174], ["O", 0.7124, 0.2523, 0.6713], ["O", 0.6556, 0.5107, 0.6886], ["O", 0.2685, 0.8238, 0.9192], ["Nb", 0.2956, 0.5371, 0.7216], ["Ti", 0.1788, 0.5095, 0.6397], ["O", 0.7262, 0.2704, 0.8626], ["Ti", 0.3669, 0.2546, 0.8322], ["O", 0.3622, 0.4785, 0.7541], ["O", 0.5683, 0.404, 0.8177], ["Nb", 0.0219, 0.193, 0.9368], ["Ti", 0.3311, 0.6959, 0.9268], ["O", 0.9134, 0.2301, 0.7098], ["O", 0.3289, 0.6638, 0.9646], ["O", 0.7989, 0.1275, 0.6148], ["O", 0.8795, 0.5268, 0.6632], ["O", 0.342, 0.1698, 0.9653], ["O", 0.7865, 0.7572, 0.7128], ["O", 0.6619, 0.3739, 0.9157], ["O", 0.7105, 0.7932, 0.6587], ["O", 0.116, 0.7623, 0.8179], ["O", 0.4325, 0.999, 0.8716], ["O", 0.0229, 0.8341, 0.6633], ["O", 0.5264, 0.8249, 0.9182], ["O", 0.3218, 0.4885, 0.6571], ["O", 0.4957, 0.6246, 0.8038], ["O", 0.8713, 0.0646, 0.6655], ["O", 0.0453, 0.5891, 0.768], ["O", 0.4853, 0.4793, 0.6133], ["O", 0.9628, 0.4765, 0.9657], ["Ti", 0.709, 0.4138, 0.8429], ["O", 0.3267, 0.6737, 0.6136], ["O", 0.1476, 0.3185, 0.9658], ["Ti", 0.3451, 0.3523, 0.638], ["O", 0.6341, 0.5016, 0.7577], ["O", 0.7973, 0.4084, 0.7198], ["O", 0.1739, 0.1739, 0.6585], ["O", 0.6904, 0.8468, 0.9653], ["Nb", 0.4932, 0.3298, 0.9385], ["Ti", 0.2356, 0.9579, 0.9344], ["O", 0.6614, 0.8359, 0.6113], ["O", 0.3259, 0.2948, 0.7966], ["O", 0.8429, 0.6978, 0.9656], ["Ti", 0.7516, 0.543, 0.7248], ["O", 0.7921, 0.7337, 0.9091], ["O", 0.4665, 0.6468, 0.7032], ["O", 0.8108, 0.5851, 0.8634], ["O", 0.9373, 0.555, 0.9141], ["O", 0.3016, 0.0594, 0.8305], ["O", 0.5062, 0.2947, 0.8647], ["Nb", 0.6698, 0.3766, 0.6542], ["O", 0.3086, 0.9866, 0.6551], ["Ti", 0.1339, 0.6906, 0.7318], ["O", 0.311, 0.1659, 0.6133], ["O", 0.2453, 0.5318, 0.9076], ["O", 0.0032, 0.0174, 0.9651], ["O", 0.2995, 0.693, 0.7432]]}, "definitions": "The barrier for holes is the channel's valence edge less the insulator's, and that for electrons is the insulator's conduction edge less the channel's. By our own rule, the glass's valence edge passes over one filled level for every 20 anions, which in oxides usually puts it 0.2 to 0.7 eV under the highest, and with nitrogen can put it further. Its conduction edge passes over up to as many empty levels that are spread over fewer than ten atoms.", "run_times": ["r²SCAN and HSE06 on the channel's crystal (8 atoms): 8 s on 16 vCPUs (Intel Xeon).", "melt, quench and vibrations of the glass with PET-MAD, 6 runs (96 atoms): 1,550 to 1,651 s each on 4 vCPUs (AMD EPYC).", "r²SCAN relaxation of the glass in the DFT code, 6 runs (96 atoms): 234 to 542 s each on 16 vCPUs (AMD EPYC).", "levels of the glass in the DFT code, once with HSE06 and twice with dielectric-dependent PBE0, 6 runs (96 atoms): 279 to 1,022 s each on 16 vCPUs (AMD EPYC, Intel Xeon).", "melt and quench of the insulator on the channel with PET-MAD, 10 runs (276 atoms): 1,375 to 1,771 s each on 16 vCPUs (AMD EPYC).", "r²SCAN relaxation of the stack in the DFT code, 10 runs (372 atoms): 291 to 764 s each on 16 vCPUs (Intel Xeon)."]}